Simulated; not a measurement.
{"formula": "Ca8MgPd2", "space_group": "C2/m", "property": "orbital make-up of the electronic states", "method": {"name": "r²SCAN, with Löwdin's projections of the states", "program": "our DFT code", "known_error": "In our tests on 61 crystals, our DFT code and VASP agreed within 0.05 eV on a centre and 1 point on a share nine times in ten, but another choice of orbitals often changes a share by 10 to 60% of itself, and typically moves a centre by 0.1 eV, or by 0.3 for an early metal's d and 0.7 for a metal's p."}, "notes": ["Our DFT code projects the states on free atoms' orbitals, made orthogonal by Löwdin's method, and our own script averages over energy, so counts and shares are approximate.", "A shell's centre is the mean energy of the middle 80% of its filled states, over all its element's atoms, and its marks are the means around their 10% and 90% points. Its count includes its share of the bonds, so a formally empty shell has one too.", "Energies are from the Fermi level, and states are counted down to −12 eV. A shell may have gaps between its marks, so its centre is a mean and needn't be a level. Weight in a distant band can pull a mark far out, and the centre too.", "Densities of states are of both spins, and are converged to about 5%, except beside narrow peaks and in dips. Those at the Fermi level are averaged over about 0.1 eV, so beside a steep edge they take in its tail.", "The rest of the states lies in shells that aren't named, such as most elements' outer s, or in no orbital, as between the atoms. Most metals' empty p shells aren't projected on, so their neighbours' counts and shares take in part of that weight.", "The empty d shell of Ca is projected on for the shares, and not for the counts.", "The d shell of Ca is wide enough to take in part of the neighbours' states, so its weight at the Fermi level can be too high."], "values": {"filled_shells": {"Pd 4d": {"electrons_per_atom": 9.7, "centre_eV": -3.0, "lower_mark_eV": -3.2, "upper_mark_eV": -2.8}}, "states_at_the_fermi_level_per_eV_per_atom": 0.83, "mean_states_per_eV_per_atom_in_ranges_from_the_fermi_level": {"−1.5 to 0 eV": 0.55, "−0.3 to 0 eV": 0.7, "0 to 0.3 eV": 0.69, "0 to 1.5 eV": 1.02}, "shares_at_the_fermi_level_percent": {"Ca 3d": 59, "Pd 4d": 2, "the rest": 39}, "states_at_the_fermi_level_per_eV_per_atom_of_its_element": {"Ca 3d": 0.68, "Pd 4d": 0.079}}, "structure": {"cell": {"a": 9.227, "b": 13.686, "c": 5.859, "beta": 102.86}, "sites": [["Ca", "4g", 0, 0.2503, 0], ["Ca", "4i", 0.3851, 0, 0.2068], ["Ca", "8j", 0.1961, 0.1335, 0.582], ["Mg", "2a", 0, 0, 0], ["Pd", "4h", 0, 0.3158, 0.5]], "relaxed_in": "r²SCAN", "starting_structure": "a calculated one from the Alexandria database"}, "ground_state": {"method": "r²SCAN", "program": "our DFT code", "energy_above_hull_meV_per_atom": 50, "magnetic_order": "none"}, "notes_on_the_results": {"notes": ["Within 1.5 eV of the Fermi level the density of states, per eV and atom and averaged over about 0.1 eV, is highest (1.37) at +1.25 eV. Within 1.5 eV of the Fermi level it is lowest (0.39) at −1.10 eV."]}, "run_times": {"this_property": ["Our DFT code, r²SCAN single point with density of states, 2 runs (11 atoms, 150 k-points, 972-point k-mesh for the density of states): 41 to 50 s each on 16 vCPUs (AMD EPYC).", "Of these, the runs added for the analysis of the shells (methods run: r²SCAN) used 11 vCPU-minutes.", "Of these, the runs added for the analysis of the Fermi level (methods run: r²SCAN) used 13 vCPU-minutes.", "A calculation may also rest on runs that weren't added for it."]}}